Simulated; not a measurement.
{"formula": "RbYO2", "space_group": "R-3m", "property": "point defect", "of": {"defect": "interstitial H"}, "method": {"name": "DD-RSH-CAM supercell at one k-point, with the atoms held where r²SCAN left them after a search in PBEsol, and corrected for its size", "program": "VASP 6.6.1, with our DFT code for the band gap and the permittivities, and pydefect 0.10.1 for the correction", "known_error": "Hydrogen's levels were 0.13 eV from measured ones on average in eight semiconductors, though in wide gaps it came out deep where a shallow state is also seen."}, "notes": ["Charges from +1 to −1 were calculated, in a supercell of 48 atoms whose images lie 9.7 Å apart. There, at one mean-value k-point, away from Γ, VASP relaxed ten defect structures with PBEsol, and then, with r²SCAN, the best at each charge that the defect held. A relaxation stops, often at its first step in the second functional, once it is predicted to gain under 4 meV more in the first or 8 meV in the second, and that gain is counted. One that runs out of steps may have up to 50 meV left. The size correction (after Kumagai and Oba) uses a static permittivity of 9.9 to 16.1 by axis.", "VASP then ran DD-RSH-CAM on four of the defect's structures and on the perfect cell, with the atoms held. Those are the states that were stable in r²SCAN or might become so, and the hybrid hasn't tested any other charge. The valence-band top is the perfect cell's highest level, moved by r²SCAN's step from its k-point to the true top, and the gap of 6.8 eV is DD-RSH-CAM's by our DFT code. DD-RSH-CAM's share of exact exchange falls from 100% at short range to 29% at long range, which is the inverse of the crystal's electronic permittivity, and is half way between at 0.3 Å.", "Only its likeliest places were calculated, so a lower one may have been missed. Only the nearest neighbours are listed, so longer bonds may be left out.", "In our tests on nine oxides of Zn, Cd or main-group metals, DD-RSH-CAM's gap was always wider than the measured one, by 0.7 eV on average. So this gap may be too wide, and levels may lie nearer one edge or both than is given.", "The remaining notes are on the crystal's structure and ground state.", "The gap in r²SCAN is typically 20 to 30% too narrow, by our tests."], "caution": "Some of these results are doubtful; see the notes after them.", "values": {"host_band_gap_eV": 6.81, "stable_charges": [1, -1], "transition_levels": [{"charges": "+1/-1", "above_valence_band_eV": 4.91, "below_conduction_band_eV": 1.9}]}, "structure": {"cell": {"a": 3.482, "c": 19.517}, "sites": [["Rb", "3a", 0, 0, 0], ["Y", "3b", 0, 0, 0.5], ["O", "6c", 0, 0, 0.2253]], "relaxed_in": "r²SCAN", "starting_structure": "a calculated one from the Materials Project"}, "ground_state": {"method": "r²SCAN", "program": "our DFT code", "energy_above_hull_meV_per_atom": 0, "magnetic_order": "none"}, "notes_on_the_results": {"notes": ["As the Fermi level rises through the gap, the defect's charge goes from +1 to −1. (+1/−1) lies 4.91 eV above the valence-band top and 1.90 eV below the conduction-band bottom. It takes more than one electron at once (negative U), and there the charge 0 lies 1.53 eV higher.", "Counting from the valence-band top, the study from r²SCAN's energies, in HSE06's gap of 5.2 eV, has (+1/−1) at 3.64 eV. That puts (+1/−1) 1.52 eV below HSE06's conduction-band bottom.", "At a charge of +1, it has 1 O at 0.96 Å. At a charge of −1, it has 1 Y at 2.01 Å and 3 Rb at 2.32 to 2.36 Å.", "Another form of this crystal is 2 meV per atom lower, so this one may be unstable to a distortion that this supercell can't hold."]}, "run_times": {"this_property": ["Our DFT code, r²SCAN DFPT permittivity and Born charges with their ground state (4 atoms, 196 k-points, further k-points of its own for the field's response): 5 s on 4 vCPUs (Intel Xeon 6975P-C).", "Our DFT code, RPA@r²SCAN dielectric matrix at one q-point with its ground state (4 atoms, 16 k-points, 613 empty bands, 150 eV screening cutoff): 8 s on 4 vCPUs (Intel Xeon).", "Our DFT code, DD-RSH-CAM single point (4 atoms, 81 k-points): 11 s on 16 vCPUs (Intel Xeon).", "Our DFT code, DD-RSH-CAM's screened stand-in single point with band energies (4 atoms, 81 k-points, bands at 2 k-points): 17 s on 16 vCPUs (Intel Xeon).", "Our DFT code, r²SCAN single point (4 atoms, 196 k-points): 5 s on 4 vCPUs (AMD EPYC).", "Our DFT code, HSE06 single point with band energies (4 atoms, 81 k-points, bands at 2 k-points): 13 s on 16 vCPUs (AMD EPYC).", "Our DFT code, r²SCAN single point with band energies (4 atoms, 432 k-points, bands at 4 k-points): 6 s on 4 vCPUs (AMD EPYC).", "Our DFT code, r²SCAN DFPT Γ-point phonons, permittivity and Born charges with their ground state (4 atoms, 196 k-points, further k-points of its own for the field's response): 11 s on 4 vCPUs (AMD EPYC 9R45).", "pydefect, finite-size charge corrections, 15 runs: 2 to 3 s each on 4 vCPUs, summing to 32 s.", "Its runs, timed or not, include those on the perfect crystal, and the semilocal search for the defect's structures."]}}